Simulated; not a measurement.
{"series": "Films of LiRhIn2 (space group Fm-3m) with diffuse faces", "what_changes": "the face and the current's direction", "about": "These values are gathered from the members' own records, and the series may have further members that aren't given here. A pair of members is compared in the methods that have both. The methods disagree on it if two put it in opposite orders, each by more than any stated margin, and it's otherwise too close to tell if one is within that margin. Signs are counted likewise. A percentage is null where the mean size is within the margin. Agreement between methods doesn't show that they're right.", "quantities": [{"quantity": "the resistivity at 10 nm and 295 K, in µΩ cm", "methods_and_checks": ["Plane-wave PAW DFT, on perfect crystals, each at its functional's own 0 K lattice. Each film or square line is a flawless single crystal at 295 K, with the bulk's bands, and with walls that are assumed to scatter every electron diffusely. Grain boundaries, liners, surface states and confinement are left out, so the narrowest widths only show that model's limit. It's solved in the relaxation-time approximation, in which each state takes the transport time of the nearest patch of the Fermi surface in the bulk's full Boltzmann solution for scattering by phonons. A mean is over 192 evenly spread orientations, as for long grains in series. This model passed its lab check on elemental metals' films. With diffuse faces the main method differed from 16 measured rises in resistivity of thin single-crystal films, of 6 elemental metals and nearly all from one laboratory, by 39% on average (12 too low), where our limit for passing is 50%, and gave about half of the one magnet's. It differed from 12 less certain values by a factor of 1.5 on average. An earlier study of this model missed a stricter limit on more films. Lines are unchecked. No compound has a firm check. The indices count a conventional cell whose a, b and c are 6.46, 6.46 and 6.46 Å."], "members": [{"member": "(001), with the current along [110]", "r²SCAN": 13.9, "PBEsol": 13.6, "RPBE": 16.1, "r²SCAN with spin–orbit coupling": 14.3}, {"member": "(001), with the current at right angles to [110]", "r²SCAN": 13.9, "PBEsol": 13.6, "RPBE": 16.1, "r²SCAN with spin–orbit coupling": 14.3}, {"member": "(110), with the current along [1-10]", "r²SCAN": 11.8, "PBEsol": 11.4, "RPBE": 13.7, "r²SCAN with spin–orbit coupling": 12.3}, {"member": "(110), with the current at right angles to [1-10]", "r²SCAN": 12.8, "PBEsol": 12.5, "RPBE": 15.0, "r²SCAN with spin–orbit coupling": 13.2}, {"member": "(111), with the current along [10-1]", "r²SCAN": 13.4, "PBEsol": 13.0, "RPBE": 15.3, "r²SCAN with spin–orbit coupling": 13.9}, {"member": "(111), with the current at right angles to [10-1]", "r²SCAN": 13.4, "PBEsol": 13.0, "RPBE": 15.3, "r²SCAN with spin–orbit coupling": 13.9}], "agreement": {"margin": 0.1, "all methods": {"on_each_member's_sign": {"agree": 6, "disagree": 0}, "on_each_pair's_order": {"agree": 13, "disagree": 0, "too_close_to_tell": 2}}, "PBEsol against r²SCAN": {"on_each_member's_sign": {"agree": 6, "disagree": 0}, "on_each_pair's_order": {"agree": 13, "disagree": 0, "too_close_to_tell": 2}, "mean_difference": -0.35, "mean_absolute_difference_as_percent_of_the_mean_size": 2.7, "mean_absolute_difference_in_changes_between_members_as_percent_of_their_mean_size": 6.5}, "RPBE against r²SCAN": {"on_each_member's_sign": {"agree": 6, "disagree": 0}, "on_each_pair's_order": {"agree": 13, "disagree": 0, "too_close_to_tell": 2}, "mean_difference": 2.05, "mean_absolute_difference_as_percent_of_the_mean_size": 15.5, "mean_absolute_difference_in_changes_between_members_as_percent_of_their_mean_size": 19.6}, "r²SCAN with spin–orbit coupling against r²SCAN": {"on_each_member's_sign": {"agree": 6, "disagree": 0}, "on_each_pair's_order": {"agree": 13, "disagree": 0, "too_close_to_tell": 2}, "mean_difference": 0.45, "mean_absolute_difference_as_percent_of_the_mean_size": 3.4, "mean_absolute_difference_in_changes_between_members_as_percent_of_their_mean_size": 6.5}}}]}